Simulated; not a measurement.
{"formula": "Bi2AsS2", "space_group": "C2/m", "property": "doping limits", "method": {"name": "r²SCAN+rVV10 supercells of the charged native defects, at one k-point, corrected for their size, and set against HSE06's band edges", "program": "VASP 6.6.1, with our DFT code for the band edges and the permittivity, and pydefect 0.10.1 for the correction", "known_error": "Where two crystals' limits differed by 0.75 eV or more, the one with the lower value had reached the higher measured carrier density in 26 of 26 p-type pairs, mostly against three oxides, and 36 of 47 n-type ones, and in wide gaps the limits can be too hopeful by 0.7 eV or more."}, "notes": ["A limit is the Fermi level at which the first of these native defects costs nothing, and says nothing of whether a dopant dissolves or is shallow.", "The remaining notes are on the crystal's structure and ground state.", "Without spin–orbit coupling, the gap in r²SCAN+rVV10 of a compound of Pb, Bi or Po can be far wider than the real one, as it is in PbTe and Bi₂Te₃.", "With spin–orbit coupling a gap in r²SCAN+rVV10 is usually too narrow, so it needn't be nearer the real one than the gap without."], "values": {"host_band_gap_eV": 0.68, "p_type_limit_above_valence_band_eV": null, "n_type_limit_below_conduction_band_eV": -0.06, "growth_for_these_limits": "the only one that competing phases leave"}, "structure": {"cell": {"a": 10.841, "b": 4.057, "c": 12.699, "beta": 112.94}, "sites": [["Bi", "4i", 0.087, 0, 0.3975], ["Bi", "4i", 0.2736, 0, 0.8331], ["As", "4i", 0.1152, 0, 0.0088], ["S", "4i", 0.3317, 0, 0.4211], ["S", "4i", 0.4737, 0, 0.7634]], "relaxed_in": "r²SCAN+rVV10", "starting_structure": "a calculated one, made by putting other elements into a structure from the Materials Project or the Crystallography Open Database and relaxing it with the learned potential PET-OMat"}, "ground_state": {"method": "r²SCAN+rVV10", "program": "our DFT code", "energy_above_hull_meV_per_atom": 15, "magnetic_order": "none"}, "notes_on_the_results": {"notes": ["The limits are from vacancies of Bi, As and S; the vacancy of a whole As₂ group; interstitial Bi, As and S; the antisites Bi on As, Bi on S, As on Bi, As on S, S on Bi and S on As. Net charges are in brackets, with any spin. The elements' usual charges are no guide here, so each is taken with its electrons paired at growing charges of both signs, up to one that is too great for it, and beyond 4 only as far as its ions' full charges lead. Unpaired electrons are tried where one of those states has a level for them. A listed state needn't be the defect's stable one anywhere in the gap, and at a high charge may include carriers that the host traps beside it. A defect that rebuilds its bonds in a way that wasn't calculated may cost less, which would make a limit too hopeful. No group was calculated as an interstitial. The supercell has 50 atoms, and its images lie 10.8 Å apart. There, at one mean-value k-point, away from Γ, VASP relaxed 214 defect structures with PBEsol, and then, with r²SCAN+rVV10, each defect's best at each charge that it held. A relaxation stops, often at its first step in the second functional, once it is predicted to gain under 4 meV more in the first or 8 meV in the second, and that gain is counted. One that runs out of steps may have up to 50 meV left. The size correction (after Kumagai and Oba) uses a static permittivity of 17 to 65 by axis, from our DFT code's perturbation theory with r²SCAN. That functional gives this crystal a direct gap of only 0.53 eV, so the permittivity is a rough one, from a coarse k-mesh that avoids the points of high symmetry.", "Aligned by the mean electrostatic potential, HSE06's valence-band top lies 0.13 eV below r²SCAN+rVV10's, and its conduction-band bottom 0.12 eV above r²SCAN+rVV10's, whose gap is 0.42 eV with the supercell's settings. Spin–orbit coupling is left out, and may narrow that gap by up to about 1 eV. The chemical potentials are bounded by the crystal's competing phases, calculated in our DFT code with r²SCAN+rVV10 at 0 K. Any lower form of its own formula is ignored. These energies put the crystal 15 meV per atom above its competing phases of other formulas, which is within the functional's error, so it is taken as level with them, which narrows the chemical potentials' range or fixes them.", "p-type limit: not settled, since the whole cell rearranged around one form of interstitial Bi (5+), which might pin first. The structures that did settle put it at −0.21 eV or more, counted from the valence-band top into the gap. Only with the Fermi level at that value would S on As (+) cost nothing. This is with chemical potentials, counted from the elements at 0 K, of −0.09 eV for Bi, 0.00 eV for As and −0.70 eV for S, in equilibrium with elemental As, solid BiAs (structure by analogy) and solid Bi₂S₃ from the Materials Project. The limit depends on how stable solid BiAs really is, for which only a predicted structure was used.", "In that growth, with the Fermi level at the valence-band top, the formation energies, in the order in which the donors would pin it, are 0.21 eV for S on As (+), 0.57 eV for the S vacancy (2+), 1.52 eV for interstitial As (3+), 2.17 eV for the As₂ vacancy (4+), 3.02 eV for interstitial Bi (5+), 1.26 eV for Bi on As (2+), 2.53 eV for interstitial S (4+), 2.13 eV for interstitial Bi (3+), 1.53 eV for interstitial As (2+, spin 1/2), 2.32 eV for interstitial S (3+, spin 1/2), 2.37 eV for the As₂ vacancy (3+, spin 1/2), 0.84 eV for Bi on As (+, spin 1/2), 1.92 eV for the As₂ vacancy (2+), 0.96 eV for the As vacancy (+), 2.01 eV for interstitial S (2+), 2.61 eV for interstitial Bi (2+, spin 1/2), 1.49 eV for S on Bi (+), 1.71 eV for Bi on S (+), 1.74 eV for interstitial As (+), 1.82 eV for the Bi vacancy (+) and 2.32 eV for interstitial Bi (+). Where a defect costs more at a greater charge, by these energies it never takes that charge with the Fermi level in the gap. S on As (+) has 1 As at 2.27 Å and 2 Bi at 2.73 to 2.78 Å, where As had 1 As at 2.42 Å and 2 Bi at 2.78 Å.", "n-type limit: −0.06 eV, counted from the conduction-band bottom into the gap, and so inside the band. Only with the Fermi level there would As on S (−) cost nothing. By HSE06's edges that is too near the edge to tell whether n-type doping is hindered. This is in the same growth. The limit depends on how stable solid BiAs really is, for which only a predicted structure was used.", "In that growth, with the Fermi level at the conduction-band bottom, the formation energies, in the order in which the acceptors would pin it, are 0.06 eV for As on S (−), 0.36 eV for the Bi vacancy (3−), 1.00 eV for the Bi vacancy (4−, spin 1/2), 2.52 eV for S on Bi (5−), 1.29 eV for the Bi vacancy (2−, spin 1/2), 2.65 eV for S on Bi (4−, spin 1/2), 1.34 eV for As on Bi (2−), 2.02 eV for S on Bi (3−), 0.84 eV for Bi on S (−), 0.93 eV for S on As (−), 1.19 eV for As on Bi (−, spin 1/2), 1.23 eV for S on Bi (−), 1.24 eV for the As vacancy (−), 2.99 eV for interstitial S (2−), 1.76 eV for interstitial As (−), 2.09 eV for the Bi vacancy (−), 2.36 eV for the As₂ vacancy (−, spin 1/2) and 2.96 eV for interstitial Bi (−). Where a defect costs more at a greater charge, by these energies it never takes that charge with the Fermi level in the gap. As on S (−) has 3 Bi at 2.74 to 2.81 Å, where S had 3 Bi at 2.64 to 2.77 Å, and lies 0.3 Å off the site.", "The Bi vacancy (3+), the Bi vacancy (2+), the As vacancy (3+), the As vacancy (2+), the S vacancy (4+), the S vacancy (3+), the As₂ vacancy (6+), the As₂ vacancy (5+), Bi on As (4+), Bi on As (3+), Bi on S (3+), Bi on S (2+), As on Bi (2+), As on Bi (+), As on S (+), S on Bi (3+), S on Bi (2+), S on As (3+) and S on As (2+) are left out, since each doesn't hold that charge here, and takes electrons from the valence band or from distant atoms. The Bi vacancy (5−), the As vacancy (3−), the As vacancy (2−), the S vacancy (2−), the S vacancy (−), the As₂ vacancy (2−), interstitial Bi (3−), interstitial Bi (2−), interstitial As (3−), interstitial As (2−), interstitial S (4−), interstitial S (−), interstitial S (3−), Bi on As (2−), Bi on As (−), Bi on S (3−), Bi on S (2−), As on Bi (4−), As on Bi (3−), As on S (3−), As on S (2−), S on Bi (7−), S on Bi (6−), S on As (3−) and S on As (2−) are left out, since each doesn't hold that charge here, and gives electrons to the conduction band or to distant atoms. Whether a defect holds a charge was tested only in PBEsol or r²SCAN, so a state that is left out might be held with the Fermi level between r²SCAN's band edge and HSE06's. The n-type limit lies beyond r²SCAN's own band edge, so such a state could pin the Fermi level sooner. A hole or an electron in a wide orbital that is made of a band's own states is taken to move with that band's edge from r²SCAN to HSE06. The formation energies above include that change, which is 0.13 eV for interstitial Bi (2+, spin 1/2), 0.26 eV for Bi on As (2+), 0.13 eV for Bi on As (+, spin 1/2), 0.26 eV for Bi on S (+), 0.26 eV for the Bi vacancy (−), 0.12 eV for the Bi vacancy (4−, spin 1/2), 0.12 eV for the As₂ vacancy (−, spin 1/2), 0.24 eV for As on Bi (2−) and 0.12 eV for As on Bi (−, spin 1/2)."]}, "run_times": {"this_property": ["Our DFT code, r²SCAN single point, 2 runs (10 atoms): 8 s (36 k-points) and 12 s (180 k-points) on 4 vCPUs (Intel Xeon).", "Our DFT code, r²SCAN single point with band energies, 3 runs (10 atoms): from 14 s (100 k-points, bands at 4 k-points) to 22 s (108 k-points, bands at 39 k-points) on 4 vCPUs, summing to 58 s.", "Our DFT code, HSE06 single point with band energies (10 atoms, 100 k-points, bands at 5 k-points): 4.3 min on 16 vCPUs (AMD EPYC).", "Our DFT code, r²SCAN DFPT permittivity and Born charges with their ground state (10 atoms, 40 k-points): 2.0 min on 16 vCPUs (AMD EPYC).", "Our DFT code, r²SCAN DFPT Γ-point phonons with their ground state (10 atoms, 40 k-points): 7.0 min on 16 vCPUs (AMD EPYC).", "pydefect, finite-size charge corrections, 256 runs: 2 to 3 s each on 4 vCPUs, summing to 10 min.", "Its runs, timed or not, include those on the perfect crystal, and any on an element, but not those behind its hull of competing phases."]}}